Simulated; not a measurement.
{"formula": "MgHgO2", "space_group": "R-3m", "property": "Seebeck coefficient against doping and temperature", "of": {"carriers": "holes"}, "method": {"name": "Boltzmann equation at a constant relaxation time, on r²SCAN's bands with spin–orbit coupling", "program": "The DFT code and BoltzTraP2 26.3.1"}, "notes": ["BoltzTraP2 interpolated the bands from 406 k-points that symmetry leaves distinct, and misses further points near the edges by about 1 meV.", "Each mass is that of one parabolic band with as many holes and the same conductivity or Seebeck coefficient.", "The values without an axis are for grains of all orientations side by side.", "While one sign of carrier conducts, the coefficient depends on how the relaxation time changes with energy, and not on its length. The second set of values has scattering in proportion to the density of states, which in doped crystals missed measurements by more, nearly always falling short, and sometimes had the wrong sign.", "Doping only moves the Fermi level in the static crystal's bands, which is crude at 10²¹ per cm³. Phonon drag and polarons are left out, and whether the crystal can be so doped or so heated isn't calculated.", "The remaining notes are on the crystal's structure and ground state.", "The gap in r²SCAN is typically 20 to 30% too narrow, by our tests.", "With spin–orbit coupling a gap in r²SCAN is usually too narrow, so it needn't be nearer the real one than the gap without."], "caution": "Some of these results are doubtful; see the notes after them.", "values": {"net_doping_per_cm3": [1e+18, 1e+19, 1e+20, 1e+21], "seebeck_coefficient_microvolt_per_K": {"300 K": [609, 413, 236, 117], "600 K": [760, 562, 369, 197], "900 K": [831, 633, 436, 248]}, "seebeck_coefficient_with_scattering_by_density_of_states_microvolt_per_K": {"300 K": [501, 305, 131, 61], "600 K": [642, 445, 256, 118], "900 K": [730, 532, 338, 171]}, "seebeck_coefficient_by_axis_microvolt_per_K": {"a": {"300 K": [599, 403, 230, 120], "600 K": [760, 562, 369, 199], "900 K": [832, 634, 437, 249]}, "c": {"300 K": [618, 422, 242, 114], "600 K": [760, 562, 368, 195], "900 K": [830, 632, 435, 247]}}, "conductivity_over_relaxation_time_1e18_per_ohm_m_s": {"300 K": [0.014, 0.14, 1.3, 12], "600 K": [0.012, 0.12, 1.2, 12], "900 K": [0.012, 0.12, 1.2, 12]}, "conductivity_over_relaxation_time_by_axis_1e18_per_ohm_m_s": {"a": {"300 K": [0.0097, 0.096, 0.88, 7.8], "600 K": [0.0084, 0.083, 0.83, 8.2], "900 K": [0.0082, 0.082, 0.82, 8.2]}, "c": {"300 K": [0.022, 0.21, 2.1, 19], "600 K": [0.02, 0.2, 2.0, 19], "900 K": [0.019, 0.19, 1.9, 19]}}, "fermi_level_below_the_valence_band_top_eV": {"300 K": [-0.11, -0.05, 0.02, 0.12], "600 K": [-0.3, -0.18, -0.06, 0.09], "900 K": [-0.51, -0.33, -0.15, 0.04]}, "conductivity_mass_in_electron_masses": {"300 K": [2.1, 2.1, 2.2, 2.4], "600 K": [2.3, 2.3, 2.3, 2.4], "900 K": [2.4, 2.4, 2.4, 2.4]}, "seebeck_mass_in_electron_masses": {"300 K": [2.4, 2.5, 2.8, 4.4], "600 K": [3.9, 4.0, 4.1, 4.7], "900 K": [4.5, 4.6, 4.6, 4.8]}, "highest_power_factor_over_relaxation_time_1e10_W_per_m_K2_s": {"300 K": 16, "600 K": 46, "900 K": 73}, "doping_at_that_power_factor_per_cm3": {"300 K": 1e+21, "600 K": 1e+21, "900 K": 1e+21}, "seebeck_coefficient_at_that_power_factor_microvolt_per_K": {"300 K": 117, "600 K": 197, "900 K": 248}, "gap_of_these_bands_eV": 2.27}, "structure": {"cell": {"a": 3.199, "c": 18.042}, "sites": [["Mg", "3a", 0, 0, 0], ["Hg", "3b", 0, 0, 0.5], ["O", "6c", 0, 0, 0.3905]], "relaxed_in": "r²SCAN", "starting_structure": "a calculated one, made by putting other elements into a structure from the Materials Project or the Crystallography Open Database and relaxing it with the learned potential PET-OMat"}, "ground_state": {"method": "r²SCAN", "program": "dft", "energy_above_hull_meV_per_atom": 0, "magnetic_order": "none"}, "notes_on_the_results": {"notes": ["The bands have a gap of 2.27 eV, against a gap of 2.40 eV without spin–orbit coupling.", "Within 0.3 eV of their top, the valence bands have maxima at the zone-boundary point k = (0, 0, 1.5) (one valley) and at the zone-boundary point k = (0, 0, 1.5) (one valley, 0.11 eV lower). Here k is in the reciprocal axes of the conventional cell. Valleys with a barrier of under 15 meV between them count as one.", "The highest power factor is sought among the dopings of 10¹⁷ to 10²¹ per cm³ that give the coefficient the carriers' own sign, and leave the Fermi level within 0.5 eV of the gap. At 300, 600 and 900 K it is still rising at one of those limits."], "on_the_method": {"known_error": "In our only tests with gaps over 1 eV in r²SCAN, on three oxides and TiCoSb, whose gaps reach 2.2 eV, it fell short of all 14 measured coefficients, typically by a third."}}, "run_times": {"this_property": ["r²SCAN+SOC single point with band energies, 2 runs (4 atoms, 196 k-points): 8 s (bands at 80 k-points) and 11 s (bands at 198 k-points) on 4 vCPUs.", "r²SCAN+SOC single point with band energies (4 atoms, 196 k-points, bands at 168 k-points): 5 s on 16 vCPUs (AMD EPYC).", "BoltzTraP2, band interpolation and Boltzmann transport (4 atoms, 5 bands, 406 irreducible k-points): 14 s on 4 vCPUs (AMD EPYC).", "BoltzTraP2, band interpolation and search for valleys (4 atoms, 5 bands, 406 irreducible k-points): 9 s on 4 vCPUs (AMD EPYC).", "Together these used 4.1 vCPU-minutes."]}}